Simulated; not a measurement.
{"formula": "Sr6Bi2PSe", "space_group": "P2_1/c", "property": "relaxed structure and formation energy", "method": {"name": "r²SCAN+rVV10", "program": "dft"}, "notes": ["The hull is built from a list of measured and predicted phases of these elements, in the same method. Most of those were relaxed by a learned potential and then loosely by DFT, which in a few left the potential's cell as it was.", "Without spin–orbit coupling, which lowers free atoms of Tl, Pb, Bi and Po, the cohesive energy is too high.", "The states at the Fermi level are averaged over about 0.1 eV.", "A label such as Sr1 counts that element's sites, in the structure's order.", "Our list of phases has no other structure of this formula, so none was compared."], "caution": "Some of these results are doubtful; see the notes after them.", "values": {"formation_energy_eV_per_atom": -1.32, "energy_above_hull_meV_per_atom": 88, "cohesive_energy_eV_per_atom": 3.62, "band_gap_eV": 0.0, "states_at_fermi_level_per_eV_per_atom": 0.27, "unenhanced_sommerfeld_coefficient_mJ_per_K2_per_mol_of_atoms": 0.63, "density_g_per_cm3": 4.74, "volume_Å3_per_atom": 36.92, "magnetic_order": "ferromagnetic", "kind_of_order_is_decided_in_this_method": false, "net_moment_μB_per_formula_unit": 0.98, "formation_energy_with_spin_orbit_eV_per_atom": -1.31, "band_gap_with_spin_orbit_eV": 0.0, "states_at_fermi_level_with_spin_orbit_per_eV_per_atom": 0.27, "dimensions_of_bonding": 3, "is_polar": false, "nearest_neighbours_Å": {"Sr–P": 2.93, "Sr–Se": 3.03, "Sr–Bi": 3.37}, "neighbours": {"Sr1": "1 P at 2.93 Å, 1 Se at 3.03 Å and 2 Bi at 3.37 and 3.39 Å [SrPSeBi₂, with angles of 89 to 139°]", "Sr2": "1 P at 3.02 Å, 1 Se at 3.10 Å and 3 Bi (1 at 3.42, 1 at 3.55 and 1 at 3.93 Å)", "Sr3": "1 P at 2.98 Å, 1 Se at 3.15 Å and 3 Bi (1 at 3.39, 1 at 3.53 and 1 at 3.97 Å)", "Bi": "8 Sr at 3.37 to 3.97 Å [1 more Sr at 4.64 Å]", "P": "6 Sr (2 at 2.93, 2 at 2.98 and 2 at 3.02 Å) [PSr₆ octahedron]", "Se": "6 Sr (2 at 3.03, 2 at 3.10 and 2 at 3.15 Å) [SeSr₆ octahedron, angles 86 to 94°]"}, "lowest_mixture_of_other_formulas": [{"formula": "Sr5Bi2P", "space_group": "Pnma", "share_of_atoms": 0.8, "formation_energy_eV_per_atom": -1.163, "structure_is_by_analogy": true}, {"formula": "SrSe", "space_group": "Fm-3m", "share_of_atoms": 0.2, "formation_energy_eV_per_atom": -2.388, "structure_is_from": "the Materials Project"}], "energy_above_that_mixture_meV_per_atom": 88}, "structure": {"cell": {"a": 7.641, "b": 8.651, "c": 13.505, "beta": 124.2}, "sites": [["Sr", "4e", 0.1185, 0.0459, 0.2456], ["Sr", "4e", 0.2347, 0.6971, 0.0612], ["Sr", "4e", 0.3789, 0.1834, 0.0613], ["Bi", "4e", 0.2896, 0.0944, 0.7479], ["P", "2a", 0, 0, 0], ["Se", "2d", 0.5, 0, 0.5]], "relaxed_in": "r²SCAN+rVV10", "before_relaxation": {"source": "a calculated one from the Alexandria database", "space_group": "P2_1/c", "cell": {"a": 7.74, "b": 8.688, "c": 13.693, "beta": 124.23}, "sites": [["Sr", "4e", 0.1206, 0.044, 0.2449], ["Sr", "4e", 0.2362, 0.6984, 0.0608], ["Sr", "4e", 0.3756, 0.1838, 0.0611], ["Bi", "4e", 0.2868, 0.0919, 0.7478], ["P", "2a", 0, 0, 0], ["Se", "2d", 0.5, 0, 0.5]]}}, "notes_on_the_results": {"notes": ["DFT reaches this structure both by itself and after a learned potential has taken the relaxation's first steps. No distortion of lower symmetry was looked for, except any that an order of spins or orbitals brings, so the crystal may be unstable against one.", "The values with spin–orbit coupling rest on a further run, with no atom moved and the spins started along c. All the others leave it out. The coupling's change in the states at the Fermi level is only rough, above all near a band's edge, since its tetrahedra aren't corrected for the bands' curvature. The states vary steeply with energy near the Fermi level, so their average can be far from the density at that level itself.", "A rougher run with slight opposed spins ended close enough in energy to parallel spins that those may not be the lowest, so the kind of order isn't decided.", "The formation energy is relative to fcc Sr (ferromagnetic in r²SCAN+rVV10, unlike the real metal; the moments lower that metal by about 8 meV per Sr atom), rhombohedral Bi, black P (measured enthalpies usually start from red P or else from white P, which lies higher) and trigonal Se.", "DFT often gives a metal weak moments that the real one lacks, so this one's may not be real.", "It has no gap, as the valence and conduction bands overlap, by at least 0.42 eV.", "With spin–orbit coupling it has no gap, as the valence and conduction bands, of both spins together, overlap by at least 0.33 eV. Without it there is none, as they overlap by at least 0.33 eV. The two overlaps come from different k-points, so a change in them needn't all be the coupling's."], "on_the_method": {"known_error": "On compounds with a large volume per atom in our tests, it missed measured formation enthalpies by 0.06 eV per atom and volumes by 1.7% on average. Its competing phases and elements may have used any of our builds. Put on one zero, their energies agreed within 0.13 meV per atom in nine of ten, but about one magnetic run in fifty ended in another state."}}, "run_times": {"relaxation_and_ground_state": ["The learned potential PET-MAD, first guess at the structure, which DFT may not use (20 atoms): 12 s on 4 vCPUs (Intel Xeon).", "r²SCAN+rVV10 single point, 12 runs (20 atoms): from 8 s (54 k-points, light settings) to 63 s (54 k-points, spin-polarised, light settings) on 16 vCPUs, summing to 4.8 min.", "r²SCAN+rVV10 relaxation, 6 runs (20 atoms): from 18 s (24 k-points, spin-polarised, 4 steps) to 59 s (60 k-points, spin-polarised, 6 steps) on 16 vCPUs (AMD EPYC), summing to 3.4 min.", "r²SCAN+rVV10 single point with band energies, 2 runs (20 atoms, 120 k-points, spin-polarised): 43 s (bands at 25 k-points) and 1.7 min (bands at 127 k-points) on 16 vCPUs (AMD EPYC).", "r²SCAN+rVV10 single point with density of states (20 atoms, 36 k-points, 288-point k-mesh for the density of states, spin-polarised): 43 s on 16 vCPUs (AMD EPYC).", "r²SCAN+rVV10+SOC single point with density of states (20 atoms, 36 k-points, 288-point k-mesh for the density of states): 2.2 min on 16 vCPUs (AMD EPYC).", "r²SCAN+rVV10+SOC single point with band energies (20 atoms, 36 k-points, bands at 18 k-points): 66 s on 16 vCPUs (AMD EPYC).", "Together these used 3.9 vCPU-hours."]}}